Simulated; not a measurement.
{"formula": "CrPd5Se", "space_group": "P4/mmm", "property": "magnetocrystalline anisotropy and orbital moments", "method": {"name": "r²SCAN with spin–orbit coupling, in the projected form, by second variation, summed by tetrahedra", "program": "dft", "known_error": "On 20 ferromagnetic metals in our tests, given their measured structures and orders, it had the measured easy direction for 16 and the anisotropy constant within a factor of two for 10, but another order can reverse its sign. r²SCAN has no unique form for spins that can tilt. On 60 random magnets with small cells, in the DFT code but with smearing, older PAW data and coarser k-meshes, the spin–orbit part in its multicollinear form, which we trust less, differed from the projected form's by a median of 21%, and had the other sign for 6. In the projected form, second variation came within 10% of self-consistent runs for 56 of the 58 of those that had both."}, "notes": ["In the calculated order, spins are opposed in all of the Cr–Cr pairs at 3.96 Å and in none at 5.60 Å. The real crystal's pattern can be another.", "The anisotropy is for 0 K, and includes the dipolar energy. We haven't tested the orbital moments against measurements.", "The remaining notes are on the crystal's structure and ground state.", "r²SCAN can give a metal moments that are too large, or that the real one lacks, and can choose the wrong order."], "structure": {"cell": {"a": 3.96, "c": 7.102}, "sites": [["Cr", "1a", 0, 0, 0], ["Pd", "1c", 0.5, 0.5, 0], ["Pd", "4i", 0, 0.5, 0.2733], ["Se", "1d", 0.5, 0.5, 0.5]], "relaxed_in": "r²SCAN", "starting_structure": "a calculated one from the Alexandria database"}, "values": {"anisotropy_constant_MJ_per_m3": 1.07, "anisotropy_energy_meV_per_magnetic_atom": 0.74, "easy_axis": "c", "direction_is_clear_of_the_k_point_error": true, "orbital_moments_μB": {"spins along c": {"Cr": 0.031}, "spins along a": {"Cr": 0.024}}}, "ground_state": {"method": "r²SCAN", "program": "dft", "energy_above_hull_meV_per_atom": 45, "magnetic_order": "antiferromagnetic"}, "notes_on_the_results": {"notes": ["Spin–orbit coupling is added to the collinear state by second variation. In r²SCAN the spin moments within atomic spheres are Cr ±3.54 μB.", "The easy axis is c. Spins at right angles to it, along a, cost 0.74 meV per magnetic atom more, so K = 1.07 MJ/m³, to within about 0.12 from the k-points and how they are summed.", "In meV per magnetic atom, the energy along a less that along c is made of +0.55 from spin–orbit coupling in second variation with smearing, +0.17 from removing the smearing and +0.02 from the dipolar fields between the atoms (without a sample's shape). Half the change in each element's spin–orbit energy is Cr −0.06, Pd +0.59, Se +0.02. That splits what two elements cause together equally between them, and would add up to the first part if second order were exact.", "Orbital moments are means over a site's atoms, projected on orthogonalised (Löwdin) atomic orbitals, in second variation, and positive where parallel to the atom's spin.", "The dipolar part is summed over the spin density of the run without spin–orbit coupling. It leaves out each atom's field on itself, taking an atom to be all the points that lie nearest to it.", "In its projected form, r²SCAN sees the spin density only along the direction that is being tested, so a tilt of the spins away from that direction has no exchange field.", "The finest k-mesh has 6,561 points. The directions' energies are summed on it by tetrahedra, which have no smearing but converge more slowly with the k-mesh. The density, the spin and orbital moments and the elements' shares have a Gaussian smearing of 0.1 eV. The PAW data and the cutoff, of 528 eV, are the defaults of the DFT code."]}, "run_times": {"this_property": ["r²SCAN single point (14 atoms, 243 k-points, spin-polarised): 41 s on 8 vCPUs (Intel Xeon).", "NumPy and SciPy, dipolar sum over the spin density: 11 s on 8 vCPUs (Intel Xeon).", "r²SCAN single point with force-theorem magnetic anisotropy, continued from the converged state, 2 runs (14 atoms, 243 k-points, spin-polarised): 6.3 min (1,944-point k-mesh for the non-self-consistent bands) and 14 min (6,561-point k-mesh for the non-self-consistent bands) on 8 vCPUs (Intel Xeon).", "Together these used 2.8 vCPU-hours."]}}